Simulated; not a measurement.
{"formula": "LiRhPdIn", "space_group": "F-43m", "property": "relaxed structure and formation energy", "method": {"name": "r²SCAN", "program": "dft", "known_error": "On alloys and other crystals with few anions or none in our tests, it missed measured formation enthalpies by 0.05 eV per atom and volumes by 1.5% on average. Its competing phases and elements may have used any of our builds. Put on one zero, their energies agreed within 0.13 meV per atom in nine of ten, but about one magnetic run in fifty ended in another state."}, "notes": ["A learned potential took the relaxation's first steps, and DFT finished it. No distortion of lower symmetry was looked for, except any that an order of spins or orbitals brings, so the crystal may be unstable against one.", "The hull is built from a list of measured and predicted phases of these elements, in the same method. Most of those were relaxed by a learned potential and then loosely by DFT, which in a few left the potential's cell as it was.", "In our tests the cohesive energies of 22 transition metals missed by 0.4 eV per atom on average, and a compound carries its elements' errors in proportion.", "The states at the Fermi level are averaged over about 0.1 eV.", "Our list of phases has no other structure of this formula, so none was compared."], "values": {"formation_energy_eV_per_atom": -0.518, "energy_above_hull_meV_per_atom": 0, "cohesive_energy_eV_per_atom": 3.9, "band_gap_eV": 0.0, "states_at_fermi_level_per_eV_per_atom": 0.26, "unenhanced_sommerfeld_coefficient_mJ_per_K2_per_mol_of_atoms": 0.61, "density_g_per_cm3": 9.15, "volume_Å3_per_atom": 15.03, "magnetic_order": "none", "dimensions_of_bonding": 3, "is_polar": false, "nearest_neighbours_Å": {"Li–Pd": 2.69, "Li–Rh": 2.69, "Rh–In": 2.69}, "neighbours": {"Li": "4 Rh at 2.69 Å, 4 Pd at 2.69 Å and 6 In at 3.11 Å", "Rh": "4 In at 2.69 Å, 4 Li at 2.69 Å and 6 Pd at 3.11 Å", "Pd": "4 Li at 2.69 Å, 4 In at 2.69 Å and 6 Rh at 3.11 Å", "In": "4 Rh at 2.69 Å, 4 Pd at 2.69 Å and 6 Li at 3.11 Å"}, "lowest_mixture_of_other_formulas": [{"formula": "LiPd2In", "space_group": "I4/mmm", "share_of_atoms": 0.5, "formation_energy_eV_per_atom": -0.633, "structure_is_by_analogy": true}, {"formula": "Li3Rh3In2", "space_group": "Pn-3m", "share_of_atoms": 0.222, "formation_energy_eV_per_atom": -0.421, "structure_is_from": "our own calculations"}, {"formula": "LiRh6In5", "space_group": "Cmmm", "share_of_atoms": 0.167, "formation_energy_eV_per_atom": -0.516, "structure_is_from": "Alexandria"}, {"formula": "LiRh3", "space_group": "Imm2", "share_of_atoms": 0.111, "formation_energy_eV_per_atom": -0.138, "structure_is_from": "the Materials Project"}], "energy_above_that_mixture_meV_per_atom": -6}, "structure": {"cell": {"a": 6.218}, "sites": [["Li", "4a", 0, 0, 0], ["Rh", "4c", 0.25, 0.25, 0.25], ["Pd", "4d", 0.75, 0.75, 0.75], ["In", "4b", 0.5, 0.5, 0.5]], "relaxed_in": "r²SCAN", "before_relaxation": {"source": "a calculated one from the Open Quantum Materials Database", "space_group": "F-43m", "cell": {"a": 6.278}, "sites": [["Li", "4a", 0, 0, 0], ["Rh", "4c", 0.25, 0.25, 0.25], ["Pd", "4d", 0.75, 0.75, 0.75], ["In", "4b", 0.5, 0.5, 0.5]]}}, "notes_on_the_results": {"notes": ["The formation energy is relative to bcc Li, fcc Rh, fcc Pd (ferromagnetic in r²SCAN, unlike the real metal; the moments lower that metal by about 10 meV per Pd atom) and tetragonal In.", "The relaxed crystal is itself among the listed phases, one from OQMD.", "No lower state came from starting with parallel spins."]}, "run_times": {"relaxation_and_ground_state": ["The learned potential PET-MAD, first guess at the structure, which DFT may not use (4 atoms): 14 s on 4 vCPUs (AMD EPYC).", "r²SCAN single point, 4 runs (4 atoms): from 4 s (8×8×8 k-mesh, light settings) to 9 s (8×8×8 k-mesh, spin-polarised, light settings) on 4 vCPUs (Intel Xeon), summing to 26 s.", "r²SCAN relaxation, 2 runs (4 atoms): 9 s (9×9×9 k-mesh, 4 steps) and 23 s (15×15×15 k-mesh, 5 steps) on 4 vCPUs (Intel Xeon).", "r²SCAN single point with band energies (4 atoms, 9×9×9 k-mesh, bands at 132 k-points): 13 s on 4 vCPUs (Intel Xeon).", "Together these used 5.7 vCPU-minutes."]}}